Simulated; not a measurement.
{"formula": "V6Mn5Fe", "space_group": "Immm", "property": "relaxed structure and formation energy", "method": {"name": "r²SCAN", "program": "dft", "known_error": "On magnetic metals in our tests, it missed measured formation enthalpies by 0.08 eV per atom and volumes by 2% on average. Its competing phases and elements may have used any of our builds. Put on one zero, their energies agreed within 0.13 meV per atom in nine of ten, but about one magnetic run in fifty ended in another state."}, "notes": ["A learned potential took the relaxation's first steps, and DFT finished it. No distortion of lower symmetry was looked for, except any that an order of spins or orbitals brings, so the crystal may be unstable against one.", "The hull is built from a list of measured and predicted phases of these elements, in the same method. Most of those were relaxed by a learned potential and then loosely by DFT, which in a few left the potential's cell as it was.", "In our tests the cohesive energies of 22 transition metals missed by 0.4 eV per atom on average, and a compound carries its elements' errors in proportion.", "The states at the Fermi level are averaged over about 0.1 eV.", "A label such as V1 counts that element's sites, in the structure's order.", "The formation energy is relative to bcc V, antiferromagnetic δ-Mn (lower in r²SCAN than its usual form) and ferromagnetic bcc Fe.", "Our list of phases has no other structure of this formula, so none was compared.", "r²SCAN puts the magnetic metals Cr, Fe and Co too low in energy beside many of their compounds, so one that has been made can seem unstable, most of all where that element is among its competing phases. In our tests, the formation energies of CoSb, Co₂P, Zr₂Co, HfCo₂, FeGe, FeSi and Cr₃Si lay about 0.1 to 0.2 eV per atom above measured ones, but those of Pt's alloys with Cr or Fe (CrPt₃, FePt, FePt₃ and Fe₃Pt) lay about as far below.", "r²SCAN can give a metal moments that are too large, or that the real one lacks, and can choose the wrong order.", "r²SCAN's large moments on V made several metals' volumes over 5% too large in our tests."], "values": {"formation_energy_eV_per_atom": -0.202, "energy_above_hull_meV_per_atom": 3, "cohesive_energy_eV_per_atom": 4.27, "band_gap_eV": 0.0, "states_at_fermi_level_per_eV_per_atom": 0.61, "unenhanced_sommerfeld_coefficient_mJ_per_K2_per_mol_of_atoms": 1.45, "density_g_per_cm3": 6.63, "volume_Å3_per_atom": 13.28, "magnetic_order": "ferrimagnetic", "kind_of_order_is_decided_in_this_method": true, "net_moment_μB_per_formula_unit": 1.91, "dimensions_of_bonding": 3, "is_polar": false, "nearest_neighbours_Å": {"V–Fe": 2.57, "V–Mn": 2.58}, "neighbours": {"V1": "2 Fe at 2.58 Å, 6 Mn (2 at 2.58 and 4 at 2.59 Å) and 6 V (1 at 2.96, 4 at 2.98 and 1 at 3.00 Å)", "V2": "1 Fe at 2.57 Å, 7 Mn (3 at 2.58 and 4 at 2.59 Å) and 6 V at 2.97 to 3.00 Å", "Mn1": "8 V (4 at 2.58 and 4 at 2.59 Å), 4 Mn at 2.98 Å and 2 Fe at 2.98 Å", "Mn2": "8 V (2 at 2.58 and 6 at 2.59 Å) and 6 Mn at 2.98 Å", "Mn3": "8 V (4 at 2.58 and 4 at 2.59 Å), 4 Mn at 2.98 Å and 2 Fe at 2.99 Å", "Fe": "8 V (4 at 2.57 and 4 at 2.58 Å) and 6 Mn (2 at 2.98 and 4 at 2.99 Å)"}, "lowest_mixture_of_other_formulas": [{"formula": "VMn", "space_group": "Pm-3m", "share_of_atoms": 0.833, "formation_energy_eV_per_atom": -0.224, "structure_is_from": "the Materials Project"}, {"formula": "VFe2", "space_group": "I4/mmm", "share_of_atoms": 0.1, "formation_energy_eV_per_atom": -0.127, "structure_is_by_analogy": true}, {"formula": "V3Fe", "space_group": "P4/mmm", "share_of_atoms": 0.067, "formation_energy_eV_per_atom": -0.085, "structure_is_by_analogy": true}], "energy_above_that_mixture_meV_per_atom": 3}, "structure": {"cell": {"a": 4.221, "b": 5.961, "c": 12.664}, "sites": [["V", "4g", 0, 0.2517, 0], ["V", "8l", 0, 0.2491, 0.3341], ["Mn", "2b", 0, 0.5, 0.5], ["Mn", "4i", 0, 0, 0.1661], ["Mn", "4j", 0.5, 0, 0.3325], ["Fe", "2c", 0.5, 0.5, 0]], "relaxed_in": "r²SCAN", "before_relaxation": {"source": "a calculated one from the Alexandria database", "space_group": "Immm", "cell": {"a": 4.062, "b": 5.739, "c": 12.149}, "sites": [["V", "4g", 0, 0.2479, 0], ["V", "8l", 0, 0.2511, 0.3325], ["Mn", "2b", 0, 0.5, 0.5], ["Mn", "4i", 0, 0, 0.1668], ["Mn", "4j", 0.5, 0, 0.3345], ["Fe", "2c", 0.5, 0.5, 0]]}}, "run_times": {"relaxation_and_ground_state": ["The learned potential PET-OMat, first guess at the structure, which DFT may not use (12 atoms): 14 s on 4 vCPUs (Intel Xeon).", "r²SCAN single point (12 atoms, 64 k-points, spin-polarised): 48 s on 4 vCPUs (AMD EPYC).", "r²SCAN relaxation, 6 runs: from 13 s (12 atoms, 243 k-points, 6 steps) to 94 s (24 atoms, 150 k-points, spin-polarised, 9 steps) on 16 vCPUs (AMD EPYC), summing to 6.1 min.", "r²SCAN single point, 2 runs (12 atoms): 18 s (320 k-points, light settings) and 26 s (576 k-points) on 4 vCPUs (AMD EPYC).", "r²SCAN single point, 64 runs (spin-polarised): from 10 s (12 atoms, 320 k-points, light settings) to 33 s (24 atoms, 160 k-points, light settings) on 16 vCPUs (AMD EPYC), summing to 21 min.", "r²SCAN single point with band energies (12 atoms, 540 k-points, bands at 235 k-points, spin-polarised): 30 s on 16 vCPUs (AMD EPYC).", "Together these used 7.3 vCPU-hours."]}}